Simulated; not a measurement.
{"formula": "C30H32N6O2", "space_group": "P-1", "property": "orbital make-up of the electronic states", "method": {"name": "r²SCAN+rVV10, with Löwdin's projections of the states", "program": "our DFT code", "known_error": "In our tests on 61 crystals, our DFT code and VASP agreed within 0.05 eV on a centre and 1 point on a share nine times in ten, but another choice of orbitals often changes a share by 10 to 60% of itself, and typically moves a centre by 0.1 eV, or by 0.3 for an early metal's d and 0.7 for a metal's p."}, "notes": ["Our DFT code projects the states on free atoms' orbitals, made orthogonal by Löwdin's method, and our own script averages over energy, so counts and shares are approximate.", "A shell's centre is the mean energy of the middle 80% of its filled states, over all its element's atoms, and its marks are the means around their 10% and 90% points. Its count includes its share of the bonds, so a formally empty shell has one too.", "Energies are from the valence-band top, and states are counted down to −12 eV. A shell may have gaps between its marks, so its centre is a mean and needn't be a level. Weight in a distant band can pull a mark far out, and the centre too.", "The shares of the highest filled and the lowest empty state are means over any states that are degenerate with them. Those within 0.3 eV can differ, since a flatter band nearby can outweigh that state.", "The rest of the states lies in shells that aren't named, such as most elements' outer s, or in no orbital, as between the atoms.", "The remaining notes are on the crystal's structure and ground state.", "In a crystal of molecules, the gap in r²SCAN+rVV10 was typically 35 to 45% narrower than by G₀W₀ in our tests."], "caution": "Some of these results are doubtful; see the notes after them.", "values": {"filled_shells": {"C 2p": {"electrons_per_atom": 2.8, "centre_eV": -5.06, "lower_mark_eV": -9.4, "upper_mark_eV": -1.5}, "H 1s": {"electrons_per_atom": 0.7, "centre_eV": -5.5, "lower_mark_eV": -9.5, "upper_mark_eV": -3.0}, "O 2p": {"electrons_per_atom": 4.2, "centre_eV": -4.7, "lower_mark_eV": -8.7, "upper_mark_eV": -1.2}, "N 2p": {"electrons_per_atom": 3.1, "centre_eV": -4.69, "lower_mark_eV": -10.3, "upper_mark_eV": -1.3}}, "shares_within_0.3_eV_of_the_valence_band_top_percent": {"C 2p": 69, "O 2p": 14, "N 2p": 14, "H 1s": 2, "the rest": 1}, "shares_within_0.3_eV_of_the_conduction_band_bottom_percent": {"C 2p": 67, "N 2p": 29, "H 1s": 1, "the rest": 4}, "shares_of_the_highest_filled_state_percent": {"C 2p": 68, "N 2p": 18, "O 2p": 12, "H 1s": 1, "the rest": 1}, "shares_of_the_lowest_empty_state_percent": {"C 2p": 67, "N 2p": 26, "H 1s": 1, "O 2p": 1, "the rest": 5}}, "structure": {"cell": {"a": 5.918, "b": 7.623, "c": 14.193, "alpha": 101.85, "beta": 94.11, "gamma": 97.67}, "sites": [["C", "2i", 0.0235, 0.2005, 0.4471], ["C", "2i", 0.0677, 0.2505, 0.8088], ["C", "2i", 0.0814, 0.4023, 0.7683], ["C", "2i", 0.1078, 0.5698, 0.2876], ["C", "2i", 0.1329, 0.8752, 0.2057], ["C", "2i", 0.152, 0.0262, 0.1567], ["C", "2i", 0.186, 0.8194, 0.6254], ["C", "2i", 0.2969, 0.533, 0.0397], ["C", "2i", 0.3071, 0.696, 0.3063], ["C", "2i", 0.3193, 0.8488, 0.2662], ["C", "2i", 0.3305, 1.004, 0.6372], ["C", "2i", 0.33, 0.6686, 0.5966], ["C", "2i", 0.3442, 0.1248, 0.1324], ["C", "2i", 0.3824, 0.3724, 0.0414], ["C", "2i", 0.4157, 0.6618, 0.9982], ["H", "2i", 0.027, 0.8048, 0.4807], ["H", "2i", 0.1273, 0.0935, 0.4252], ["H", "2i", 0.1316, 0.3307, 0.4529], ["H", "2i", 0.1022, 0.4487, 0.3167], ["H", "2i", 0.1288, 0.8146, 0.6968], ["H", "2i", 0.1403, 0.5572, 0.0714], ["H", "2i", 0.2126, 0.2284, 0.8537], ["H", "2i", 0.2369, 0.5005, 0.7824], ["H", "2i", 0.2255, 0.1127, 0.65], ["H", "2i", 0.2319, 0.536, 0.5949], ["H", "2i", 0.3508, 0.7875, 0.9974], ["H", "2i", 0.3847, 0.6677, 0.5244], ["H", "2i", 0.4208, 0.0131, 0.573], ["H", "2i", 0.454, 0.674, 0.35], ["H", "2i", 0.483, 0.6875, 0.6477], ["H", "2i", 0.5251, 0.1204, 0.1448], ["O", "2i", 0.4942, 0.022, 0.719], ["N", "2i", 0.0363, 0.912, 0.8789], ["N", "2i", 0.0294, 0.2173, 0.0774], ["N", "2i", 0.2603, 0.2405, 0.0834]], "relaxed_in": "r²SCAN+rVV10", "starting_structure": "a measured one from the Crystallography Open Database"}, "ground_state": {"method": "r²SCAN+rVV10", "program": "our DFT code", "energy_above_hull_meV_per_atom": 207, "magnetic_order": "none"}, "notes_on_the_results": {"notes": ["What a shell has below the lowest energy that is counted, as in the 2s bands of N, O and F, is left out, so its count can be short. That limit may run through a band here, so the marks and centres of N 2p may depend on it.", "The remaining notes are on the crystal's structure and ground state.", "Its volume ends 7% smaller than in the measured structure from which it began. The calculation leaves out thermal and zero-point expansion."]}, "run_times": {"this_property": ["Our DFT code, r²SCAN+rVV10 single point with density of states (70 atoms, 60 k-points, 320-point k-mesh for the density of states): 2.4 min on 16 vCPUs (AMD EPYC)."]}}